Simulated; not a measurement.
{"formula": "Cs5PtO2Se", "space_group": "P4/mmm", "property": "electric field gradients and quadrupole couplings", "method": {"name": "r²SCAN+rVV10", "program": "dft", "known_error": "In our tests on 74 crystals, none a known magnet or with a U, 83 quadrupole couplings lay typically 10% from the measured ones, but small ones can be far off, and in four salts with nearly degenerate d orbitals Fe's Mössbauer splittings were mostly 1.6 to 3 times too large."}, "notes": ["The gradients are for atoms at rest. Vzz is the tensor's principal value of largest size. A coupling is the size of eQVzz/h, for the isotope's tabulated quadrupole moment Q (Stone, IAEA, INDC(NDS)-0833, 2021). A site's number counts its element's sites in the structure's order.", "Spin–orbit coupling is left out, which can move the gradients at and beside Pt. In our tests it moved some heavy elements' by next to nothing, and Bi's in Bi₂Se₃ by over half.", "The remaining notes are on the crystal's structure and ground state.", "Without a U, the gap in r²SCAN+rVV10 of a compound with moments on an open d shell can be several times too narrow.", "The magnetic orders were compared without spin–orbit coupling, which is strong on Pt, and can change which is lowest.", "r²SCAN+rVV10 can choose the wrong magnetic order, or give one to a crystal that really has none."], "caution": "The crystal's structure or ground state is in some doubt; see the notes after the results.", "structure": {"cell": {"a": 5.826, "c": 9.57}, "sites": [["Cs", "1a", 0, 0, 0], ["Cs", "4i", 0, 0.5, 0.2656], ["Pt", "1b", 0, 0, 0.5], ["O", "2g", 0, 0, 0.2985], ["Se", "1c", 0.5, 0.5, 0]], "relaxed_in": "r²SCAN+rVV10", "starting_structure": "a calculated one from the Alexandria database"}, "values": {"sites": {"Cs1": {"Vzz_1e21_V_per_m2": -18.4, "asymmetry": 0.13, "isotope": "133Cs", "quadrupole_coupling_size_MHz": 1.53, "highest_NQR_line_MHz": 0.326}, "Cs2": {"Vzz_1e21_V_per_m2": -20.3, "asymmetry": 0.23, "isotope": "133Cs", "quadrupole_coupling_size_MHz": 1.68, "highest_NQR_line_MHz": 0.359}, "Pt": {"Vzz_1e21_V_per_m2": null}, "O": {"Vzz_1e21_V_per_m2": -8.4, "asymmetry": 0.09, "Vzz_axis": "at right angles to c", "isotope": "17O", "quadrupole_coupling_size_MHz": 5.2, "highest_NQR_line_MHz": 1.56}, "Se": {"Vzz_1e21_V_per_m2": -0.72, "asymmetry": 0.24}}}, "ground_state": {"method": "r²SCAN+rVV10", "program": "dft", "energy_above_hull_meV_per_atom": 3, "magnetic_order": "antiferromagnetic"}, "notes_on_the_results": {"notes": ["In 10²¹ V/m², Vzz comes out as +55.4 (asymmetry 0.73) at Pt. That isn't given as a value, since it's what is left of large parts that cancel, on which our codes have disagreed.", "By Löwdin's projections, O's p orbital along the axis of Vzz holds 1.76 electrons, and the two across it 1.56 each on average. These counts move charge from anions to cations, so they compare only between sites with like neighbours, and to about 0.03 electron. In our tests an imbalance of under 0.2 electron followed the gradient poorly.", "The gradients are those of the magnetic state, whose order, uneven filling of the orbitals or slight distortion can give a site a gradient or an asymmetry that the structure's symmetry forbids. Where it makes a site's atoms differ, the largest is given. Vzz runs from −20.3 to −16.7 at Cs2. An NQR line leaves out the hyperfine field of that order, which would split it.", "The remaining notes are on the crystal's structure and ground state.", "In its magnetic order, a distortion strains the crystal by up to 0.4% and shifts atoms by up to 0.05 Å, which is averaged out in the structure that is given."]}, "run_times": {"this_property": ["r²SCAN+rVV10 single point with electric field gradients (18 atoms, 192 k-points, spin-polarised): 93 s on 16 vCPUs (Intel Xeon).", "r²SCAN+rVV10 single point (18 atoms, 192 k-points, spin-polarised): 69 s on 16 vCPUs (Intel Xeon).", "Together these used 43 vCPU-minutes."]}}